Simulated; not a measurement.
{"what": "Decomposition of MoO2F in the gas", "formula": "MoO2F", "about": "The first step by which one uncharged molecule falls into two, in the gas, which competes with atomic layer deposition. Routes of several steps, chains of radicals, reactions between molecules and those on surfaces weren't searched, and any of them can be far faster. The molecule is a precursor, a co-reactant or a possible by-product of a cycle that deposits a conductor, and may never have been made. Formulas show which atoms are joined, and no multiple bonds.", "method": {"program": "The DFT code, in Gaussian basis sets, with all electrons and scalar relativity (X2C), but for the values that are marked as in plane waves.", "search": "The learned potential OrbMol-v2 searched each species' shapes, conformers and spins. It also ranked the breaking of every bond outside a ring, and the usual eliminations, in which an atom or group moves through a ring of up to six to another that then leaves. It sought the saddles of up to six with low products. DFT followed the loss of each ligand from a metal, and what the potential found likeliest of the rest. Retro-ene steps, those that break two bonds of a ring, and most within one alkyl group weren't searched.", "structures": "The lowest few forms of each low spin, and the saddles, were relaxed in PBE0-D3(BJ), which also gave the harmonic vibrations. That used x2c-TZVPPall on C and H, and the energies' basis on other atoms.", "energies": "Single points on those structures, each with a search for lower electronic states, in x2c-TZVPPall (quadruple zeta from K on) with added diffuse functions, and with no counterpoise correction. Open shells are unrestricted, and so is a singlet where that lowers it. Each species has the spin that is lowest in ωB97M-V, which is the main method, and a saddle has the molecule's. ωB97M(2) is a double hybrid, which can fail badly for a partly filled d shell.", "CCSD(T)": "On restricted Hartree–Fock orbitals, in x2c-TZVPPall, plus MP2's change on going to x2c-QZVPPall with added diffuse functions. Hf to Hg instead have cc-pwCVTZ-PP and cc-pwCVQZ-PP, with core potentials. The valence is correlated, with any shells just under it. It isn't extrapolated to a complete basis.", "plane_waves": "Four functionals that are used on metals' surfaces are shown for comparison, and enter no rate. They are PAW single points on the same structures and spins, with 10 Å or more between periodic images, and cutoffs centred on 510 or 570 eV. RPBE has no dispersion, and optB88-vdW is close kin to rev-vdW-DF2, so their agreement shows little.", "thermal_terms": "An ideal gas of rigid rotors with unscaled harmonic vibrations, in one conformer. The entropy of modes under about 100 cm⁻¹ is damped by Grimme's formula. All the methods share these terms, and the spin–orbit shift.", "charges_and_bond_orders": "Intrinsic charges come from the DFT code's own form of intrinsic atomic orbitals, and bond orders are Wiberg–Mayer indices in similar orbitals.", "rates": "A channel with a saddle has transition-state theory's rate, with no tunnelling. One without is a rough ceiling, as no path was calculated: the equilibrium constant, times the rate at which its products would rejoin at every collision of hard spheres 5 Å across. That ceiling and kT/h cap every channel. A barrier to rejoining, a change of spin or the need to line up can make the real rate lower by powers of ten. Each is then slowed to 100 Pa of N2 by Lindemann and Hinshelwood's formula, with strong collisions and harmonic states. They're forward rates alone, and an error of 10 kJ/mol changes one 8-fold at 300 °C. The shared entropies' error can be tenfold too, and isn't in the spread."}, "check_against_measurements": "On 30 measured transition metals' bond enthalpies (nearly all to F, Cl or methyl, and none of them to Zr or Hf), ωB97M-V is off by a mean of 18 kJ/mol (4.8%), and passes the marks that were set beforehand. Against 5 measured rates of silanes' and aluminium alkyls' eliminations at high pressure, the rates were off by a mean factor of 18.1 in ωB97M-V, 19.8 in PBE0-D3(BJ) and 86.0 in r²SCAN-D4. As free-energy barriers, in ωB97M-V, 8 differences between them of over 0.2 eV (0.68 on average) were 29% off, and 100% had the right sign. So ωB97M-V missed our pass mark (tenfold, with differences under 50% off and 85% right in sign). No transition metal's rate was checked, nor the slowing at low pressure.", "searched": {"starts_of_the_molecule": 20, "channels_ranked_by_the_learned_potential": 3, "saddles_sought": 0, "saddles_that_it_found": 0}, "doubts": ["Some of these results are doubtful; see the notes after them."], "channels": [{"reaction": "MoO2F → MoO2 + F", "how": "a ligand leaves the metal", "products_less_the_molecule": {"enthalpy_at_298_K_kJ_per_mol": {"ωB97M-V": 568.4, "PBE0-D3(BJ)": 557.6, "r²SCAN-D4": 576.8, "ωB97M(2)": 571.7, "CCSD(T)": 566.6}, "agreement": "They agree on its sign, and span 19 kJ/mol, or 3% of ωB97M-V's.", "the_same_in_plane_waves": {"rev-vdW-DF2": 602.1, "r²SCAN+rVV10": 580.2, "optB88-vdW": 595.6, "RPBE": 561.7}, "spin–orbit_shift_within_those_kJ_per_mol (self-consistent two-component PBE0's)": -2.0, "PBE0-D3(BJ)_entropy_at_298_K_and_1_bar_J_per_mol_K": 126}, "ceiling_on_the_forward_rate_at_300_°C": {"log10_per_s_in_100_Pa_of_N2": {"ωB97M-V": -37.8, "PBE0-D3(BJ)": -36.9, "r²SCAN-D4": -38.6, "ωB97M(2)": -38.1, "CCSD(T)": -37.7}, "in_ωB97M-V": {"at_high_pressure": {"log10_per_s": -35.2, "Arrhenius_energy_kJ_per_mol": 567, "log10_of_the_prefactor_per_s": 16.4}, "log10_of_the_share_of_10_Pa_of_this_reactant_that_this_step_alone_would_split_at_equilibrium": -20.6}}}, {"reaction": "MoO2F → MoOF + O", "how": "a ligand leaves the metal", "products_less_the_molecule": {"enthalpy_at_298_K_kJ_per_mol": {"ωB97M-V": 594.0, "PBE0-D3(BJ)": 589.5, "r²SCAN-D4": 632.7, "ωB97M(2)": 623.8, "CCSD(T)": 605.4}, "agreement": "They agree on its sign, and span 43 kJ/mol, or 7% of ωB97M-V's.", "the_same_in_plane_waves": {"rev-vdW-DF2": 686.0, "r²SCAN+rVV10": 636.8, "optB88-vdW": 674.2, "RPBE": 640.7}, "spin–orbit_shift_within_those_kJ_per_mol (self-consistent two-component PBE0's)": -1.1, "PBE0-D3(BJ)_entropy_at_298_K_and_1_bar_J_per_mol_K": 141}, "ceiling_on_the_forward_rate_at_300_°C": {"log10_per_s_in_100_Pa_of_N2": {"ωB97M-V": -40.0, "PBE0-D3(BJ)": -39.6, "r²SCAN-D4": -43.4, "ωB97M(2)": -42.6, "CCSD(T)": -41.0}, "in_ωB97M-V": {"at_high_pressure": {"log10_per_s": -36.7, "Arrhenius_energy_kJ_per_mol": 593, "log10_of_the_prefactor_per_s": 17.3}, "log10_of_the_share_of_10_Pa_of_this_reactant_that_this_step_alone_would_split_at_equilibrium": -21.3}}}], "these_channels_together": {"conditions": "10 Pa of the vapour in 100 Pa of N2. In ωB97M-V at 300 °C the fastest is MoO2F → MoO2 + F, which has only a ceiling. It's for single molecules, with no oligomer counted.", "fastest_of_them_at_300_°C": "the same in every method", "log10_of_the_ceiling_on_the_forward_rate_per_s": {"100 °C": {"ωB97M-V": -65.1, "PBE0-D3(BJ)": -63.6, "r²SCAN-D4": -66.2, "ωB97M(2)": -65.5, "CCSD(T)": -64.8}, "200 °C": {"ωB97M-V": -48.5, "PBE0-D3(BJ)": -47.4, "r²SCAN-D4": -49.5, "ωB97M(2)": -48.9, "CCSD(T)": -48.4}, "300 °C": {"ωB97M-V": -37.8, "PBE0-D3(BJ)": -36.9, "r²SCAN-D4": -38.6, "ωB97M(2)": -38.1, "CCSD(T)": -37.7}, "400 °C": {"ωB97M-V": -30.4, "PBE0-D3(BJ)": -29.6, "r²SCAN-D4": -31.0, "ωB97M(2)": -30.6, "CCSD(T)": -30.2}}, "spread_across_methods_in_powers_of_ten": {"100 °C": 2.6, "200 °C": 2.1, "300 °C": 1.7, "400 °C": 1.4}, "°C_at_which_the_ceiling_on_the_forward_rate_reaches_0.01_per_s": {"ωB97M-V": "over 800", "PBE0-D3(BJ)": "over 800", "r²SCAN-D4": "over 800", "ωB97M(2)": "over 800", "CCSD(T)": "over 800"}, "°C_at_which_MoO2F → MoO2 + F_alone_would_split_1%_of_10_Pa_of_its_reactant_at_equilibrium": {"ωB97M-V": "over 800", "PBE0-D3(BJ)": "over 800", "r²SCAN-D4": "over 800", "ωB97M(2)": "over 800", "CCSD(T)": "over 800"}}, "species": [{"species": "MoO2F", "spin_in_ωB97M-V": "doublet", "spins_relaxed_in_DFT": ["doublet"], "in_PBE0-D3(BJ)": {"ligands": [{"ligand": "F", "count": 1, "distances_Å": {"Mo–F": [1.857]}, "summed_bond_order": 0.68, "intrinsic_charge_e": -0.52}, {"ligand": "O", "count": 2, "distances_Å": {"Mo–O": [1.671]}, "summed_bond_order": 1.93, "intrinsic_charge_e": -0.53}], "centre's_charge_e": {"intrinsic": 1.58, "Bader": 2.29}, "dipole_moment_D": 2.03, "highest_filled_level_eV": -7.6, "orbital_gap_eV": 3.88, "zero_point_energy_kJ_per_mol": 20.8, "entropy_at_298_K_J_per_mol_K": 308, "atoms_Å": "Mo 0.000 0.000 0.000; F 0.183 -0.640 1.734; O -1.458 -0.234 -0.781; O 0.615 1.512 -0.356"}}, {"species": "MoO2", "spin_in_ωB97M-V": "triplet", "spins_relaxed_in_DFT": ["singlet", "triplet"], "other_low_spins'_electronic_energies_over_it_kJ_per_mol": {"broken-symmetry singlet": {"ωB97M-V": 22.9, "PBE0-D3(BJ)": 24.5, "r²SCAN-D4": 19.2, "ωB97M(2)": 23.1}}, "in_PBE0-D3(BJ)": {"ligands": [{"ligand": "O", "count": 2, "distances_Å": {"Mo–O": [1.682]}, "summed_bond_order": 1.94, "intrinsic_charge_e": -0.58}], "centre's_charge_e": {"intrinsic": 1.17, "Bader": 1.72}, "atoms_Å": "Mo 0.000 0.000 0.000; O 1.224 0.783 0.848; O -0.551 0.808 -1.369"}}, {"species": "F", "spin_in_ωB97M-V": "doublet"}, {"species": "MoOF", "spin_in_ωB97M-V": "quartet", "spins_relaxed_in_DFT": ["doublet", "quartet"], "other_low_spins'_electronic_energies_over_it_kJ_per_mol": {"broken-symmetry doublet": {"ωB97M-V": 40.6, "PBE0-D3(BJ)": 52.0, "r²SCAN-D4": 46.4, "ωB97M(2)": 53.5}}, "in_PBE0-D3(BJ)": {"ligands": [{"ligand": "F", "count": 1, "distances_Å": {"Mo–F": [1.88]}, "summed_bond_order": 0.66, "intrinsic_charge_e": -0.56}, {"ligand": "O", "count": 1, "distances_Å": {"Mo–O": [1.663]}, "summed_bond_order": 2.1, "intrinsic_charge_e": -0.52}], "centre's_charge_e": {"intrinsic": 1.08, "Bader": 1.54}, "atoms_Å": "Mo 0.000 0.000 0.000; F -0.900 -1.374 0.915; O 1.419 0.269 -0.824"}}, {"species": "O", "spin_in_ωB97M-V": "triplet", "other_low_spins'_electronic_energies_over_it_kJ_per_mol": {"broken-symmetry singlet": {"ωB97M-V": 85.8, "PBE0-D3(BJ)": 72.3, "r²SCAN-D4": 61.5, "ωB97M(2)": 87.5}}}], "relaxed_again_in_plane_waves": {"method": "From the same search, relaxed in rev-vdW-DF2 with the spin held, and with vibrations by finite differences. Its entropy is harmonic, at 1 bar, with softer modes raised to 50 cm⁻¹.", "species": [{"species": "MoO2F", "in_rev-vdW-DF2": {"spin": "doublet", "entropy_at_298_K_J_per_mol_K": 309, "wavenumbers_cm⁻¹_(imaginary_as_negative)": "159 210 333 671 963 998"}}]}, "notes_on_the_results": {"doubts": ["CCSD(T) is unsure for MoO2, whose T1 diagnostic is 0.040."]}, "run_times": ["search over shapes, conformers and spins, with the learned potential OrbMol-v2, 3 runs (3 to 4 atoms): 11 to 16 s each on 4 vCPUs (AMD EPYC, Intel Xeon).", "rev-vdW-DF2 relaxations and vibrations in plane waves, in the DFT code (4 atoms): 1,153 s on 8 vCPUs (AMD EPYC).", "single points in four functionals in plane waves, in the DFT code, 6 runs (1 to 4 atoms): 52 to 154 s each on 8 vCPUs (AMD EPYC).", "PBE0-D3(BJ) relaxations and vibrations, in the DFT code, 5 runs (1 to 4 atoms): 5 to 597 s each on 4 vCPUs (AMD EPYC).", "single points in four functionals, with PBE0's charges and bond orders, in the DFT code, 8 runs (1 to 4 atoms): 4 to 145 s each on 4 vCPUs (AMD EPYC).", "survey of the ways to fall apart, with the learned potential OrbMol-v2 (4 atoms): 23 s on 4 vCPUs (AMD EPYC).", "PBE0 single points without and with spin–orbit coupling, in the DFT code, 5 runs (1 to 4 atoms): 4 to 27 s each on 4 vCPUs (AMD EPYC).", "CCSD(T) in a triple-zeta basis, and MP2 in a quadruple-zeta one, in the DFT code (4 atoms): 66 s on 8 vCPUs (AMD EPYC).", "CCSD(T) in a triple-zeta basis, and MP2 in a quadruple-zeta one, in the DFT code, 4 runs (1 to 3 atoms): 3 to 106 s each on 4 vCPUs (AMD EPYC)."]}